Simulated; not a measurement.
{"formula": "Ra2LuO3Cl", "space_group": "P4/nmm", "property": "spin–orbit splittings at the band edges", "method": {"name": "r²SCAN with spin–orbit coupling", "program": "dft", "known_error": "In our tests on 11 semiconductors with no atom heavier than tellurium, r²SCAN's split-off energies were typically 5% under the measured ones (in Carrier and Wei, arXiv:cond-mat/0403409), while its gaps are usually too narrow, and its spin splittings have had only one test against measurement (Sakano et al., arXiv:1205.3005)."}, "notes": ["The bands, and so the gap, were made self-consistent with spin–orbit coupling, with no atom moved.", "The crystal has an inversion, which with time reversal keeps every level twofold, so no band's spins are split.", "r²SCAN puts lutetium's filled 4f level too high, so it may form the valence top here or mix into it, where a real crystal's doesn't.", "The remaining notes are on the crystal's structure and ground state.", "Nearly all the compounds of Ra from which the hull is built are copies of like elements' compounds, so a missing competing phase is likelier than usual.", "The gap in r²SCAN is typically 20 to 30% too narrow, by our tests.", "With spin–orbit coupling a gap in r²SCAN is usually too narrow, so it needn't be nearer the real one than the gap without."], "structure": {"origin_choice": 2, "cell": {"a": 4.387, "c": 15.301}, "sites": [["Ra", "2c", 0.25, 0.25, 0.0955], ["Ra", "2c", 0.25, 0.25, 0.3522], ["Lu", "2c", 0.25, 0.25, 0.784], ["O", "2c", 0.25, 0.25, 0.9201], ["O", "4f", 0.75, 0.25, 0.237], ["Cl", "2c", 0.25, 0.25, 0.5775]], "relaxed_in": "r²SCAN", "starting_structure": "a guess, made by putting other elements into a known structure and scaling its cell"}, "values": {"r²SCAN_gap_without_the_coupling_eV": 3.79, "r²SCAN_gap_with_the_coupling_eV": 3.62, "valence_top_at": "Γ", "conduction_bottom_at": "Γ", "valence_spin_splitting_meV": 0, "valence_spin_splitting_coefficient_α_eV_Å": 0, "conduction_spin_splitting_meV": 0, "conduction_spin_splitting_coefficient_α_eV_Å": 0}, "ground_state": {"method": "r²SCAN", "program": "dft", "energy_above_hull_meV_per_atom": 0, "magnetic_order": "none"}, "notes_on_the_results": {"notes": ["Without the coupling, neither edge is a threefold level that lies clear of the other bands, so no split-off energy is given."]}, "run_times": {"this_property": ["r²SCAN+SOC single point with band energies (14 atoms, 32 k-points, with a search for the band edges over many further k-points): 4.4 min on 16 vCPUs (Intel Xeon)."]}}